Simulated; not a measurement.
{"step": "WOF* → WF* + O*", "face": "W(110)", "about": "Part of a network of reactions for the thermal atomic layer deposition of W on itself. The slab was cut from the crystal at rev-vdW-DF2's lattice (a = 3.172 Å), and is 6.7 Å thick, with its lowest 50% of atoms held. In rev-vdW-DF2's tests of this slab with Cl, CO and an adatom, a finer k-mesh than the energies' moved an energy of adsorption by up to 0.04 eV (2.1%), a wider cell (where the site was the same) by 0.010 eV (0.5%), and more held layers by 0.02 eV (0.8%), where the percentages are of those energies' mean size.", "method": "Plane-wave PAW DFT in our DFT code. rev-vdW-DF2 made the structures and vibrations, from starts that learned potentials proposed, and r²SCAN+rVV10, optB88-vdW and RPBE are single points on those structures. optB88-vdW is close kin to rev-vdW-DF2, so their agreement shows little, and RPBE has no dispersion, so it binds large fragments too weakly. A star marks what is adsorbed. Each fragment is alone in its cell on a clean face, where a film that grows is crowded and rough. Energies are electronic, with no zero-point energy unless they say so. The slab is W64, with its lowest 32 atoms held, in a cell of 1.14 nm² by 22.5 Å, with a dipole correction. Its k-mesh is 3×3 for structures and 3×3 for energies, which are extrapolated from a Gaussian smearing of 0.2 eV. Each energy had a search for lower electronic states. rev-vdW-DF2's also tested for a magnet, and the other methods have spin only where it found one. Wavenumbers are with the slab held still, so by the reduced mass the stretch of a bond to one of its atoms is too low, by up to about half where that atom is much the lighter. Reactants and products are each at their lowest found, and apart, from runs that aren't among those timed here. Atoms count as bonded within 1.22 times the sum of their covalent radii plus 0.1 Å, and hollows of different stacking aren't told apart.", "search": "The learned potential PET-MAD began 18 scans and 40 guesses with the bonds half made, and refined the lowest, which it also tried at 24 other places. Another learned potential climbed from 32 copies of the lowest tops. DFT tried 3 of the lowest paths, and a lower one may exist. Moves between sites and conformers are taken to be faster than the step. One calculator jumped between all these structures, which is the likely cause of any warning on its trajectory's energy.", "known_errors": ["Against 15 barriers of small molecules on Ru, Rh, Ir and NiAl, derived from measurements (three are those of functionals that match molecular beams, one of them RPBE), the mean absolute error was 0.41 eV (46% of the mean size) in rev-vdW-DF2, 0.50 (55%) in r²SCAN+rVV10, 0.35 (39%) in optB88-vdW and 0.16 (18%) in RPBE. On average rev-vdW-DF2 put the 7 from the gas 0.56 eV (77%) too low, the 5 splittings on the surface 0.29 eV (31%) too low and the 3 recombinations 0.28 eV (22%) too high. In rev-vdW-DF2, 29 differences between them of over 0.2 eV (0.87 on average) were 58% off, and 86% had the right sign. So rev-vdW-DF2 missed our pass mark (0.2 eV and 25%, with differences under 50% off and 85% right in sign). RPBE met it. Trends between faces are barely tested. No measured case had a halogen, a precursor or a large ligand, or was on Mo or a silicide.", "In all 26 whole reactions that were checked against tabulated enthalpies (of metal halides, carbonyls and RuO₄), all four methods put the way from the gaseous precursor to the film too far uphill, by a mean 1.6 to 1.9 eV a molecule (47% to 57% of the mean size). Their spread doesn't show this error, and how it's shared among the steps is unknown.", "A random 162 steps were searched again on PET-MAD alone, about three times as hard and from another seed. In rev-vdW-DF2 its top was over 0.1 eV lower (about 14% of a typical barrier) in 24, and that much higher in 11. Only 10 of the lower ones were converged saddles that lead to the products, and those were at most 0.5 eV lower.", "As a test of the program alone, VASP made r²SCAN+rVV10 single points on the same structures for 1099 steps of smaller fragments without spin. Its barriers differed from our DFT code's by a mean 0.004 eV (0.6% of their mean size), and by at most 0.03."], "outcome": "The top is a saddle that was converged on DFT's forces, with a negative curvature along its mode. DFT relaxations from its two sides gave the structures before and after it. Those could stop at 0.05 eV/Å, so either may be a shelf and no true minimum.", "top_above_the_reactants_eV": {"rev-vdW-DF2": 0.86, "r²SCAN+rVV10": 0.78, "optB88-vdW": 0.88, "RPBE": 0.94, "range": "0.16 eV, 18% of their mean size (0.10 eV without RPBE)"}, "reaction_energy_eV": {"rev-vdW-DF2": -0.12, "r²SCAN+rVV10": -0.24, "optB88-vdW": -0.08, "RPBE": -0.06, "range": "0.18 eV, 144% of their mean size (0.16 eV without RPBE)", "signs": "agree"}, "rates": {"about": "By transition-state theory, at kT/h over the highest in free energy of the top and the two sides, with no tunnelling, diffusion or count of equivalent paths. Where two fragments meet, a constant is per site, and is to be multiplied by both coverages. The adsorbate's atoms vibrate harmonically on a rigid slab, with imaginary modes and those under 50 cm⁻¹ raised to that, which understates the entropy of what is loosely bound.", "°C": [200, 300, 400], "forward": {"rev-vdW-DF2_zero_point_change_to_the_top_eV": -0.03, "rev-vdW-DF2_prefactor_over_the_top_at_300_°C_per_s": "1.3e+13", "log10_rate_constant_per_s": {"rev-vdW-DF2": [4.2, 5.8, 6.9], "r²SCAN+rVV10": [5.1, 6.5, 7.5], "optB88-vdW": [4.0, 5.6, 6.8], "RPBE": [3.4, 5.1, 6.3], "range": [1.7, 1.4, 1.2], "range_without_RPBE": [1.1, 0.9, 0.7]}}, "backward": {"rev-vdW-DF2_zero_point_change_to_the_top_eV": -0.02, "rev-vdW-DF2_prefactor_over_the_top_at_300_°C_per_s": "7.5e+12", "log10_rate_constant_per_s": {"rev-vdW-DF2": [2.6, 4.4, 5.7], "r²SCAN+rVV10": [2.1, 4.0, 5.4], "optB88-vdW": [2.8, 4.6, 5.9], "RPBE": [2.4, 4.3, 5.6], "range": [0.7, 0.6, 0.5], "range_without_RPBE": [0.7, 0.6, 0.5]}}}, "in_rev-vdW-DF2": {"apart": {"WOF*": "W to 4 W; O to 1 W", "WF*": "W to 4 W", "O*": "O to 3 W"}, "along_the_path": {"before": {"eV_against_the_top_on_the_structures_mesh": -0.51, "parting_W1–O3_Å": 2.07, "bonded": "W to 4 W; O to 3 W"}, "top": {"eV_against_the_top_on_the_structures_mesh": 0.0, "parting_W1–O3_Å": 3.12, "bonded": "W to 4 W; O to 3 W"}, "after": {"eV_against_the_top_on_the_structures_mesh": -0.92, "parting_W1–O3_Å": 3.58, "bonded": "W to 4 W; O to 3 W"}}, "at_the_top": {"bonds_to_the_slab_Å": {"W1–W(s)": [2.51, 2.56, 2.59, 3.18], "O3–W(s)": [1.98, 2.08, 2.38]}, "own_bonds_Å": {"W1–F2": 1.89}, "bader_charge_e": -1.17, "bader_charges_e": {"W1": 0.58, "F2": -0.65, "O3": -1.1}, "work_function_eV": {"clean": 5.02, "with_it": 5.4}, "d_band_centre_of_the_bonded_atoms_when_clean_eV": 0.0, "largest_move_of_a_slab_atom_Å": 0.13, "wavenumbers_cm-1": "169i 53 58 101 139 170 382 479 614", "structure_Å": "W1 0.00 0.00 1.92; F2 -0.45 0.12 3.76; O3 3.05 0.02 1.25; W(s) -0.55 -1.51 -0.01; W(s) -1.41 1.14 0.11; W(s) 2.16 -1.46 0.10; W(s) 1.35 1.18 0.05; W(s) 4.12 1.18 0.04"}}, "run_times": ["a search for a fragment's poses with the learned potential PET-MAD (67 atoms): 271 s on 16 vCPUs (Intel Xeon).", "a search for a step's saddles with the learned potential PET-MAD (67 atoms): 598 s on 16 vCPUs (AMD EPYC).", "rev-vdW-DF2 search for a saddle and its ends in our DFT code, with the learned potential PET-MAD choosing the steps, 2 runs (67 atoms): 1,123 to 5,331 s each on 16 vCPUs (AMD EPYC).", "rev-vdW-DF2 relaxation of a slab in our DFT code (64 atoms): 78 s on 16 vCPUs (Intel Xeon).", "rev-vdW-DF2 single point on a slab in our DFT code, with a search for lower electronic states, 3 runs (64 to 67 atoms): 35 to 603 s each on 16 vCPUs (AMD EPYC, Intel Xeon).", "r²SCAN+rVV10 single point on a slab in our DFT code, with a search for lower electronic states, 2 runs (64 to 67 atoms): 173 to 196 s each on 16 vCPUs (AMD EPYC, Intel Xeon).", "optB88-vdW single point on a slab in our DFT code, with a search for lower electronic states, 2 runs (64 to 67 atoms): 75 to 119 s each on 16 vCPUs (AMD EPYC, Intel Xeon).", "RPBE single point on a slab in our DFT code, with a search for lower electronic states, 2 runs (64 to 67 atoms): 36 to 52 s each on 16 vCPUs (AMD EPYC, Intel Xeon).", "searches for saddles and their ends with a learned potential, and not DFT (67 atoms): 5 s on one shared H100.", "rev-vdW-DF2 force constants of an adsorbate by finite differences in our DFT code (67 atoms): 1,264 s on 16 vCPUs (Intel Xeon)."]}